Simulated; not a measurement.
{"formula": "BaB4S7", "space_group": "Pmn2_1", "property": "Bader charges", "method": {"name": "r²SCAN, with Bader's analysis of the density", "program": "our DFT code", "known_error": "In our tests on over 100 crystals, our DFT code's and VASP's mean charges of an element differed by 0.01 e in the median, and by about 0.3 e at most, in perchlorates, where our DFT code's match a calculation with all the electrons."}, "notes": ["Sites are numbered by element in the order of the structure's list, and are given only where an element's atoms differ by 0.05 e or more.", "A Bader charge is not an oxidation state: in a salt it's usually smaller, and in an alloy it also counts how the atoms share the space.", "Our own script averages the atoms' charges, and gives any maximum of the density on a bond between two like atoms of a non-metal or metalloid to those atoms.", "The remaining notes are on the crystal's structure and ground state.", "The gap in r²SCAN is typically 20 to 30% too narrow, by our tests."], "structure": {"cell": {"a": 13.388, "b": 5.581, "c": 5.38}, "sites": [["Ba", "2a", 0, 0.1987, 0], ["B", "4b", 0.1243, 0.6715, 0.4076], ["B", "4b", 0.248, 0.1761, 0.4302], ["S", "2a", 0, 0.8093, 0.5247], ["S", "4b", 0.1284, 0.7126, 0.0527], ["S", "4b", 0.1283, 0.3415, 0.5037], ["S", "4b", 0.2371, 0.8459, 0.5536]], "relaxed_in": "r²SCAN", "starting_structure": "a calculated one from the Alexandria database"}, "values": {"mean_charges_e": {"Ba": 1.54, "B": 1.61, "S": -1.14}, "charges_of_unlike_sites_e": {"S1": -1.11, "S2": -1.17, "S3": -1.19, "S4": -1.07}, "mean_basin_volumes_Å3": {"Ba": 24.9, "B": 3.8, "S": 23.0}}, "ground_state": {"method": "r²SCAN", "program": "our DFT code", "energy_above_hull_meV_per_atom": 15, "magnetic_order": "none"}, "run_times": {"this_property": ["Our DFT code, r²SCAN single point with Bader charges (24 atoms, 100 k-points): 20 s on 16 vCPUs (AMD EPYC)."]}}